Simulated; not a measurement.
{"property": "how strain changes a hop's barrier", "host": "wurtzite AlN", "formula": "AlN", "defect": "an interstitial H", "symbol": "H_i", "method": "Plane-wave PAW DFT, in a supercell of 160 sites with one k-point away from Γ, Gaussian smearing of 0.01 eV and no symmetry, at 0 K and without vibrations, dispersion or spin–orbit coupling. The starts are the lowest form and the highest saddle of the lowest path for long-range travel that a search with elastic bands had found in r²SCAN, without strain and with an older build. r²SCAN relaxed the atoms to 0.005 eV/Å without strain, and to 0.01 at each strain of the series. The saddle, to twice those forces, came from a minimum-mode search that tested its curvature and order once but not its ends, and was mostly followed by relaxations across that mode and our own Newton steps along it. HSE06 and PBEsol each moved the atoms again, without strain. Each method has its own lattice and elastic constants, and its cutoff's middle is 570 eV in r²SCAN, 510 eV in HSE06 and 510 eV in PBEsol. Each relaxed cell was searched for lower electronic states. A strained one starts from the unstrained structure and magnetic order, so another form may come lower under strain. Dipoles come from the stress less the perfect supercell's, averaged over the defect's own symmetry. Charged formation energies have Kumagai and Oba's correction, with r²SCAN's static permittivity and its slope in the strain. Their dipoles take the band edge's own slope, in place of the program's estimated offset. A barrier is a plain difference of energies.", "known_error": "This kind missed its check against measurements. The main methods missed five measured migration volumes, all small, by 93% of their mean size on average. Only one was in a host with a gap, germanium, where r²SCAN has the right sign but over twice the size. No saddle's anisotropy was checked. A migration volume can depend on the supercell's size, mostly in oxides and Ge. In r²SCAN a larger supercell changed 13 of 77 migration volumes by over 10% and 0.5 Å³, with a median of 19% among those. Ten of them were among the 32 in oxides, and two among the five in Ge.", "definitions": "Strain and stress are positive in tension. The conventional cell's a lies along x and its b in the plane of x and y, and tensors are listed as xx, yy, zz, yz, xz and xy. The elastic dipole is minus the formation energy's slope in the strain, with the atoms' chemical potentials fixed. The relaxation volume is that energy's slope in the pressure, where 1 Å³ is 6.24 meV/GPa. It's the crystal's change of volume at a fixed number of sites. An atom's listed neighbours are only its nearest, and may leave out bonds that are over about a tenth longer. A charged defect's values depend on where its electrons go, and have the Fermi level tied to the valence band's top unless they name the conduction band. Where a strain splits either edge, dipoles and slopes take its mean. The barrier is the saddle's energy over the lowest form's, which needn't lie beside it, and leaves out the defect's formation. The migration dipole is the saddle's less the mean over the lowest form's orientations, and a positive migration volume means that pressure raises the barrier. Under biaxial strain the crystal is a film on the named plane with a free face, and under uniaxial stress a bar along the named direction with free sides, both by linear elasticity.", "notes": ["This charge needn't be the stable one at a given Fermi level.", "The series changes the barrier by more than the margin at which the search met another path's top. No such rival was strained, so at the larger strains this needn't be the barrier to travel.", "Without strain, one such path runs only along one line, or any equivalent one, and the search found none as low that spreads further."], "host_crystal": {"space_group": "P6_3mc", "a_b_c_Å": {"r²SCAN": [3.107, 3.107, 4.979], "HSE06": [3.105, 3.105, 4.968], "PBEsol": [3.113, 3.113, 4.982]}, "volume_per_atom_Å3": {"r²SCAN": 10.41, "HSE06": 10.37, "PBEsol": 10.45}, "bulk_modulus_GPa": {"r²SCAN": 210, "HSE06": 212, "PBEsol": 200}, "elastic_constants_in_r²SCAN_GPa": {"C11": 407, "C12": 137, "C13": 105, "C33": 383, "C44": 123, "C66": 135}, "band_gap_eV": {"r²SCAN": 4.91, "HSE06": 5.62, "PBEsol": 4.11}, "gap_under_pressure_meV_per_GPa": {"r²SCAN": 42.1, "HSE06": 43.7, "PBEsol": 41.2}}, "lowest_form": {"charge": -1, "net_spin_μB": 0, "structure_in_r²SCAN": {"point_group_within_0.1_Å": "3m", "in_words": "One H lies between the sites, with 3 Al at 1.74 to 1.75 Å.", "nearest_atoms_Å": ["H 0.00 0.00 0.00", "Al -1.43 -0.82 -0.57", "Al 0.00 1.65 -0.56", "Al 1.43 -0.82 -0.57"]}, "Bader_charges_and_volumes_in_r²SCAN": "H -0.87 e and 5.6 Å³; the perfect host's Al +2.50 e and 3.7 Å³; the perfect host's N -2.50 e and 17.1 Å³", "elastic_dipole_eV": {"r²SCAN": [6.7, 6.7, 2.5, 0.0, 0.0, 0.0], "HSE06": [6.9, 6.9, 2.5, 0.0, 0.0, 0.0], "PBEsol": [6.5, 6.5, 1.7, 0.0, 0.0, 0.0]}, "relaxation_volume_Å3": {"r²SCAN": 3.9, "HSE06": 4.0, "PBEsol": 3.7}, "relaxation_volume_with_the_Fermi_level_at_the_conduction_band_Å3": {"r²SCAN": -2.8, "HSE06": -3.0, "PBEsol": -2.9}}, "saddle": {"charge": -1, "net_spin_μB": 0, "structure_in_r²SCAN": {"point_group_within_0.1_Å": "3m", "in_words": "One H lies between the sites, with 3 Al at 1.83 to 1.85 Å and 3 N at 2.04 Å.", "nearest_atoms_Å": ["H 0.00 0.00 0.00", "Al 1.46 -0.83 0.73", "Al -1.46 -0.83 0.73", "Al 0.00 1.69 0.73", "N 0.00 -2.02 0.24", "N 1.75 1.02 0.23", "N -1.75 1.02 0.23"]}, "Bader_charges_and_volumes_in_r²SCAN": "H -0.85 e and 6.3 Å³", "elastic_dipole_eV": {"r²SCAN": [13.8, 13.8, -8.4, 0.0, 0.0, 0.0], "HSE06": [13.8, 13.8, -8.0, 0.0, 0.0, 0.0], "PBEsol": [13.1, 13.1, -7.9, 0.0, 0.0, 0.0]}, "relaxation_volume_Å3": {"r²SCAN": 4.2, "HSE06": 4.3, "PBEsol": 4.1}, "relaxation_volume_with_the_Fermi_level_at_the_conduction_band_Å3": {"r²SCAN": -2.6, "HSE06": -2.7, "PBEsol": -2.5}}, "hop": {"largest_moves_between_its_ends": "H by (0.0, 0.0, 2.5) Å", "barrier_eV": {"r²SCAN": 1.88, "HSE06": 1.81, "PBEsol": 1.67}, "migration_dipole_eV": {"r²SCAN": [7.1, 7.1, -10.9, 0.0, 0.0, 0.0], "HSE06": [6.9, 6.9, -10.5, 0.0, 0.0, 0.0], "PBEsol": [6.6, 6.6, -9.6, 0.0, 0.0, 0.0]}, "migration_volume_Å3": {"r²SCAN": 0.2, "HSE06": 0.3, "PBEsol": 0.4}, "slopes_of_the_barrier": {"meV_per_%_of_biaxial_strain": {"(0 0 1)": {"r²SCAN": -201, "HSE06": -199, "PBEsol": -191}}, "meV_per_%_of_strain_under_uniaxial_stress": {"[1 0 0]": {"r²SCAN": -72, "HSE06": -71, "PBEsol": -67}}}, "classical_rates_with_an_assumed_prefactor_of_1e13_per_s": {"at_400_°C": {"log10_of_hops_per_s": {"r²SCAN": -1.0, "HSE06": -0.6, "PBEsol": 0.5}, "factor_at_1_GPa_of_pressure": {"r²SCAN": 0.97, "HSE06": 0.97, "PBEsol": 0.96}, "range_of_the_methods_in_decades": 1.5}, "at_1000_°C": {"log10_of_hops_per_s": {"r²SCAN": 5.6, "HSE06": 5.8, "PBEsol": 6.4}, "factor_at_1_GPa_of_pressure": {"r²SCAN": 0.99, "HSE06": 0.98, "PBEsol": 0.98}, "range_of_the_methods_in_decades": 0.8}}}, "agreement_of_the_methods": "Each of the defect's volumes and slopes has 3 methods. Of the 6 that aren't close to zero, they agree on every sign, and their range is a median 6% of the largest size.", "series_in_r²SCAN": {"hydrostatic_pressure": {"volume_change_%": [-1.5, 0.0, 1.5], "pressure_GPa": [3.24, 0.0, -3.05], "lowest_form": {"mean_distance_from_H_to_its_3_nearest_Al_Å": [1.739, 1.745, 1.751]}, "saddle": {"mean_distance_from_H_to_its_3_nearest_Al_Å": [1.822, 1.836, 1.849]}, "barrier_eV": [1.88, 1.875, 1.87]}, "biaxial_strain_on_(0 0 1)": {"strain_%": [-2.0, -1.0, 0.0, 1.0, 2.0], "stress_GPa": [-10.58, -5.08, 0.0, 4.68, 8.97], "volume_change_per_unit_strain": 1.45, "lowest_form": {"mean_distance_from_H_to_its_3_nearest_Al_Å": [1.72, 1.733, 1.745, 1.757, 1.769]}, "saddle": {"mean_distance_from_H_to_its_3_nearest_Al_Å": [1.809, 1.82, 1.836, 1.85, 1.867]}, "barrier_eV": [2.304, 2.083, 1.875, 1.681, 1.499]}, "uniaxial_stress_along_[1 0 0]": {"strain_%": [-1.0, 0.0, 1.0], "stress_GPa": [-3.56, 0.0, 3.39], "volume_change_per_unit_strain": 0.52, "lowest_form": {"mean_distance_from_H_to_its_3_nearest_Al_Å": [1.741, 1.745, 1.749]}, "saddle": {"mean_distance_from_H_to_its_3_nearest_Al_Å": [1.83, 1.836, 1.84]}, "barrier_eV": [1.941, 1.875, 1.8]}}, "run_times": ["r²SCAN relaxation and search for lower states of the perfect supercell, in the DFT code (160 atoms): 79 s on 8 vCPUs (AMD EPYC).", "r²SCAN relaxation and search for lower states, in the DFT code (161 atoms): 96 s on 8 vCPUs (AMD EPYC).", "r²SCAN relaxations and searches for lower states under strain of the perfect supercell, in the DFT code, 3 runs (160 atoms): 119 to 241 s each on 8 vCPUs (AMD EPYC).", "r²SCAN relaxations and searches for lower states under strain, in the DFT code (161 atoms): 499 s on 8 vCPUs (AMD EPYC).", "r²SCAN saddle search and search for lower states, in the DFT code (161 atoms): 301 s on 8 vCPUs (AMD EPYC).", "r²SCAN saddle searches and searches for lower states under strain, in the DFT code (161 atoms): 560 s on 8 vCPUs (AMD EPYC).", "HSE06 relaxation and search for lower states of the perfect supercell, in the DFT code (160 atoms): 27 s on one H200.", "HSE06 relaxation and search for lower states, in the DFT code (161 atoms): 28 s on one H200.", "HSE06 saddle search and search for lower states, in the DFT code (161 atoms): 36 s on one H200.", "PBEsol relaxation and search for lower states of the perfect supercell, in the DFT code (160 atoms): 36 s on 8 vCPUs (AMD EPYC).", "PBEsol relaxation and search for lower states, in the DFT code (161 atoms): 40 s on 8 vCPUs (AMD EPYC).", "PBEsol saddle search and search for lower states, in the DFT code (161 atoms): 59 s on 8 vCPUs (AMD EPYC)."]}